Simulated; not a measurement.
{"formula": "AgAlTe2", "space_group": "I-42d", "property": "the gap and the moments in a hybrid functional", "method": {"name": "a hybrid functional, starting from the crystal as relaxed in r²SCAN+rVV10", "program": "dft", "settings": {"hybrid": "r2SCANh"}, "run_in": "r²SCANh", "as_run": ["The DFT code calculated the crystal as relaxed in r²SCAN+rVV10, with no atom moved, in r²SCANh, which has 10% exact exchange at every range, with the rest of exchange and correlation from r²SCAN."], "in_general": "Bands and any moments are made self-consistent in the hybrid from the ground state's magnetic order, with atoms held and without spin–orbit coupling. The less a crystal screens, the more exact exchange it needs. In our tests against 125 nonmagnetic solids' measured gaps, HSE06 was mostly nearer where PBE0 gave under 5 eV, which averaged 0.5 too wide. PBE0 was nearer above. Beyond 6.5 eV both fell short. The DFT code gives the levels and the moments, and our own scripts find the band edges among them.", "caveats": ["Spin–orbit coupling, which is left out, may narrow this gap. In our tests on 257 tellurides, pooled over methods from PBE and r²SCAN to hybrids and G₀W₀, it took 0.2 eV off the gap in the median, and up to 0.6."]}, "notes": ["The DFT code calculated the crystal as relaxed in r²SCAN+rVV10, with no atom moved, in r²SCANh, which has 10% exact exchange at every range, with the rest of exchange and correlation from r²SCAN."], "structure": {"cell": {"a": 6.344, "c": 12.019}, "sites": [["Ag", "4a", 0, 0, 0], ["Al", "4b", 0, 0, 0.5], ["Te", "8d", 0.2706, 0.25, 0.125]], "relaxed_in": "r²SCAN+rVV10", "starting_structure": "a measured one from the Crystallography Open Database"}, "values": {"band_gap_by_r²SCANh_in_eV": 2.26}, "notes_on_the_results": {"notes": ["Band gap (r²SCANh): 2.26 eV, direct, at Γ. Spin–orbit coupling, which is left out, may narrow this gap. In our tests on 257 tellurides, pooled over methods from PBE and r²SCAN to hybrids and G₀W₀, it took 0.2 eV off the gap in the median, and up to 0.6. r²SCAN+rVV10's own gap is 1.71 eV, and direct."]}, "run_times": {"this_calculation": ["r²SCANh single point with band energies (8 atoms, 75 k-points, bands at 5 k-points): 29 s on 16 vCPUs (AMD EPYC)."]}}